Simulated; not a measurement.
{"fragment": "Nb(CH3NCH2)(N(CH3)2)4", "formula": "NbC10H29N5", "face": "NbSi₂(10-12)", "about": "Part of a network of reactions for the thermal atomic layer deposition of NbSi2 on itself. The slab was cut from the crystal at rev-vdW-DF2's lattice (a = 4.810, c = 6.607 Å), and is 7.6 Å thick, with its lowest 52% of atoms held and Si outermost. In rev-vdW-DF2 it had the lowest surface energy, by only 1 to 3%, of 24 endings of 6 low-index faces that aren't polar, each in its smallest cell, at chemical potentials midway between those of the film's equilibria with its two neighbouring solids. In rev-vdW-DF2's tests of this slab with Cl, CO and an adatom, a finer k-mesh than the energies' moved an energy of adsorption by up to 0.006 eV (0.5%), a wider cell (where the site was the same) by 0.01 eV (1.0%), and more held layers by 0.03 eV (2.5%), where the percentages are of those energies' mean size.", "method": "Plane-wave PAW DFT. rev-vdW-DF2 made the structures and vibrations, from starts that learned potentials proposed, and r²SCAN+rVV10, optB88-vdW and RPBE are single points on those structures. optB88-vdW is close kin to rev-vdW-DF2, so their agreement shows little, and RPBE has no dispersion, so it binds large fragments too weakly. A star marks what is adsorbed. Each fragment is alone in its cell on a clean face, where a film that grows is crowded and rough. Energies are electronic, with no zero-point energy unless they say so. The slab is Nb36Si80, with its lowest 60 atoms held, in a cell of 2.05 nm² by 27.5 Å, with a dipole correction. Its k-mesh is 2×2 shifted for structures and 2×2 shifted for energies, which are extrapolated from a Gaussian smearing of 0.2 eV. Each energy had a search for lower electronic states. rev-vdW-DF2's also tested for a magnet, and the other methods have spin only where it found one. Free molecules and solids were relaxed in rev-vdW-DF2 too, in cells and meshes of their own, and each method has one cutoff for them and the slab. Atoms count as bonded within 1.22 times the sum of their covalent radii plus 0.1 Å, and hollows of different stacking aren't told apart. Wavenumbers are with the slab held still, so by the reduced mass the stretch of a bond to one of its atoms is too low, by up to about half where that atom is much the lighter.", "search": "The learned potential PET-MAD relaxed 112 starts, which were made by docking it at random sites. It then tried 96 changes to the lowest. Another learned potential relaxed 144 more starts. DFT relaxed 4 of the proposed structures.", "known_errors": ["Against 9 binding energies of H, O and small molecules on Ru, Rh and Ir, derived from measurements, the mean absolute error was 0.33 eV (29% of the mean size) in rev-vdW-DF2, 0.49 (43%) in r²SCAN+rVV10, 0.33 (29%) in optB88-vdW and 0.29 (25%) in RPBE. In rev-vdW-DF2, all of them were too strong. RPBE's error is mostly that of NH₃ and two alkanes, which it binds too weakly or not at all. In rev-vdW-DF2, 7 differences between them of over 0.2 eV (0.61 on average) were 25% off, and 100% had the right sign. So rev-vdW-DF2 missed our pass mark (0.2 eV and 25%, with differences under 50% off and 85% right in sign). Trends between faces are barely tested. No measured case had a halogen, a precursor or a large ligand, or was on Mo or a compound.", "In all 26 whole reactions that were checked against tabulated enthalpies (of metal halides, carbonyls and RuO₄), all four methods put the way from the gaseous precursor to the film too far uphill, by a mean 1.6 to 1.9 eV a molecule (47% to 57% of the mean size). Their spread doesn't show this error, and how it's shared among the steps is unknown.", "A random 75 early fragments were searched again, about three times as hard and from another seed. In rev-vdW-DF2 that found a state over 0.1 eV lower (3% of a mean formation energy) in 6 of them, by at most 0.8 eV. The larger ones among them had had about 50 to 65 starts on PET-MAD, where later ones have 112."], "first_starts_that_became_something_else_on_PET-MAD": {"Nb(CH3NCH2)(N(CH3)2)3* + N(CH3)2*": 27, "Nb(CH3NCH2)(N(CH3)2)2* + 2 N(CH3)2*": 6, "Nb(N(CH3)2)4* + CH3NCH2*": 4, "Nb(N(CH3)2)3* + N(CH3)2* + CH3NCH2*": 1, "others": 1}, "formation_energy_eV": {"reaction": "Nb(solid) + 10 CH4(g) + 5 NH3(g) → Nb(CH3NCH2)(N(CH3)2)4* + 13 H2(g)", "rev-vdW-DF2": 7.58, "r²SCAN+rVV10": 8.52, "optB88-vdW": 7.06, "RPBE": 12.98, "range": "5.92 eV, 66% of their mean size (1.46 eV without RPBE)", "signs": "agree"}, "in_rev-vdW-DF2": {"bonded": "Nb to 1 Si; C to 1 Si; N to 1 Nb; N to 1 Si", "bonds_to_the_slab_Å": {"Nb1–Si(s)": [3.22], "C2–Si(s)": [1.93], "N5–Nb(s)": [2.37], "N14–Si(s)": [1.89]}, "own_bonds_Å": {"Nb1–C2": 2.58, "Nb1–N5": 2.11, "C2–N5": 1.47, "N5–C6": 1.47, "Nb1–N14": 2.49, "C10–N14": 1.48, "N14–C15": 1.48, "Nb1–N23": 2.01, "C19–N23": 1.46, "N23–C24": 1.46, "Nb1–N32": 1.99, "C28–N32": 1.45, "N32–C33": 1.45, "Nb1–N41": 2.06, "C37–N41": 1.46, "N41–C42": 1.46}, "bader_charge_e": -0.86, "bader_charges_e": {"Nb1": 2.21, "C2": -0.36, "N5": -1.14, "C6": 0.31, "C10": 0.3, "N14": -1.36, "C15": 0.3, "C19": 0.34, "N23": -1.07, "C24": 0.32, "C28": 0.34, "N32": -1.1, "C33": 0.3, "C37": 0.33, "N41": -1.05, "C42": 0.33}, "work_function_eV": {"clean": 4.98, "with_it": 3.53}, "d_band_centre_of_the_bonded_atoms_when_clean_eV": 0.64, "largest_move_of_a_slab_atom_Å": 0.42, "poses_and_their_eV_above_it_on_the_structures_mesh": [["Nb to 1 Si; C to 1 Si; N to 1 Nb; N to 1 Si", 0.0], ["C to 1 Nb and 1 Si; H to 1 Nb; N to 1 Si", 0.01], ["Nb to 2 Si; C to 1 Nb and 1 Si; H to 1 Nb; N to 1 Si (×2)", 0.5], ["Nb to 2 Si; C to 1 Nb and 1 Si; H to 1 Nb; N to 1 Si (×3)", 0.56]], "structure_Å": "Nb1 0.00 0.00 3.01; C2 -2.22 -0.15 1.70; H3 -1.63 -1.10 1.73; H4 -2.91 -0.11 2.56; N5 -1.28 0.98 1.65; C6 -1.94 2.22 2.10; H7 -2.55 2.03 3.00; H8 -1.19 2.99 2.31; H9 -2.60 2.61 1.31; C10 3.16 -1.00 2.37; H11 3.90 -1.65 1.87; H12 3.29 -1.12 3.47; H13 3.38 0.03 2.10; N14 1.79 -1.39 1.99; C15 1.68 -2.83 2.29; H16 0.67 -3.22 2.07; H17 1.90 -3.01 3.36; H18 2.41 -3.41 1.71; C19 -1.52 -2.78 3.64; H20 -2.19 -2.86 4.52; H21 -2.14 -2.60 2.76; H22 -1.04 -3.77 3.52; N23 -0.50 -1.76 3.84; C24 0.25 -2.01 5.06; H25 -0.36 -1.82 5.96; H26 1.15 -1.38 5.12; H27 0.59 -3.07 5.10; C28 2.12 1.18 4.98; H29 1.53 0.62 5.71; H30 3.15 0.78 4.96; H31 2.18 2.23 5.33; N32 1.51 1.12 3.66; C33 2.10 2.08 2.74; H34 1.85 3.13 3.03; H35 1.74 1.93 1.72; H36 3.20 2.01 2.72; C37 -2.14 0.25 5.31; H38 -1.95 0.25 6.41; H39 -3.06 0.84 5.16; H40 -2.34 -0.78 4.99; N41 -1.02 0.84 4.59; C42 -0.83 2.19 5.09; H43 -0.54 2.18 6.16; H44 -0.06 2.73 4.52; H45 -1.76 2.78 5.02; Si(s) 1.30 -0.93 0.22; Si(s) -3.05 -0.43 -0.02; Nb(s) -0.55 0.87 -0.60"}, "run_times": ["a search for a fragment's poses with the learned potential PET-MAD (161 atoms): 1,810 s on 16 vCPUs (AMD EPYC).", "relaxations with a learned potential, and not DFT (161 atoms): 49 s on one shared H100.", "rev-vdW-DF2 relaxation of a slab, 5 runs (116 to 161 atoms): 73 to 857 s each on 16 vCPUs (AMD EPYC, Intel Xeon).", "rev-vdW-DF2 single point on a slab, with a search for lower electronic states, 4 runs (116 to 161 atoms): 57 to 717 s each on 16 vCPUs (AMD EPYC, Intel Xeon).", "r²SCAN+rVV10 single point on a slab, with a search for lower electronic states, 2 runs (116 to 161 atoms): 219 to 304 s each on 16 vCPUs (AMD EPYC, Intel Xeon).", "optB88-vdW single point on a slab, with a search for lower electronic states, 2 runs (116 to 161 atoms): 73 to 77 s each on 16 vCPUs (AMD EPYC).", "RPBE single point on a slab, with a search for lower electronic states, 2 runs (116 to 161 atoms): 41 to 134 s each on 16 vCPUs (AMD EPYC, Intel Xeon).", "rev-vdW-DF2 force constants of an adsorbate by finite differences in the DFT code, 8 runs (161 atoms): 888 to 4,491 s each on 16 vCPUs (AMD EPYC, Intel Xeon)."]}